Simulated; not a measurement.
{"formula": "Ta2W2O11", "space_group": "R-3m", "property": "electric field gradients and quadrupole couplings", "method": {"name": "r²SCAN+rVV10", "program": "dft", "known_error": "In our tests on 74 crystals, 83 quadrupole couplings of various elements lay typically 10% from the measured ones, and within 25% four times in five, though small ones can be far off."}, "notes": ["The gradients are for atoms at rest. Vzz is the tensor's principal value of largest size. A coupling is the size of eQVzz/h, for the isotope's tabulated quadrupole moment Q (Stone, IAEA, INDC(NDS)-0833, 2021). A site's number counts its element's sites in the structure's order.", "Spin–orbit coupling is left out, which can move the gradients at and beside Ta and W. In our tests it moved some heavy elements' by next to nothing, and Bi's in Bi₂Se₃ by over half.", "We haven't compared a gradient at W with measurement, so the known error doesn't cover it.", "The remaining notes are on the crystal's structure and ground state.", "In a wide-gap oxide of Ti, V, Nb, Ta, Mo or W, the gap in r²SCAN+rVV10 is typically 0 to 15% below the measured edge of absorption, by our tests.", "With spin–orbit coupling a gap in r²SCAN+rVV10 is usually too narrow, so it needn't be nearer the real one than the gap without."], "structure": {"cell": {"a": 5.644, "c": 24.98}, "sites": [["Ta", "6c", 0, 0, 0.1271], ["W", "6c", 0, 0, 0.3843], ["O", "6c", 0, 0, 0.3153], ["O", "9d", 0.5, 0, 0.5], ["O", "18h", 0.1611, 0.8389, 0.0754]], "relaxed_in": "r²SCAN+rVV10", "starting_structure": "a calculated one from the Open Quantum Materials Database"}, "values": {"sites": {"Ta": {"Vzz_1e21_V_per_m2": 4.0, "asymmetry": 0.0, "isotope": "181Ta", "quadrupole_coupling_size_MHz": 307, "highest_NQR_line_MHz": 65.7}, "W": {"Vzz_1e21_V_per_m2": -4.57, "asymmetry": 0.0}, "O1": {"Vzz_1e21_V_per_m2": -0.54, "asymmetry": 0.0, "Vzz_axis": "along c (towards a neighbouring W)", "isotope": "17O", "quadrupole_coupling_size_MHz": 0.334, "highest_NQR_line_MHz": 0.1}, "O2": {"Vzz_1e21_V_per_m2": 1.83, "asymmetry": 0.26, "Vzz_axis": "at 12° to its shortest bond (to Ta)", "isotope": "17O", "quadrupole_coupling_size_MHz": 1.13, "highest_NQR_line_MHz": 0.336}, "O3": {"Vzz_1e21_V_per_m2": 4.17, "asymmetry": 0.33, "Vzz_axis": "towards a neighbouring W", "isotope": "17O", "quadrupole_coupling_size_MHz": 2.58, "highest_NQR_line_MHz": 0.76}}}, "ground_state": {"method": "r²SCAN+rVV10", "program": "dft", "energy_above_hull_meV_per_atom": 58, "magnetic_order": "none"}, "notes_on_the_results": {"notes": ["By Löwdin's projections, O1's p orbital along the axis of Vzz holds 1.55 electrons, and the two across it 1.59 each on average; O2's p orbital along the axis of Vzz holds 1.60 electrons, and the two across it 1.66 each on average; O3's p orbital along the axis of Vzz holds 1.55 electrons, and the two across it 1.68 each on average. These counts move charge from anions to cations, so they compare only between sites with like neighbours, and to about 0.03 electron. So small an imbalance says little about the gradient."]}, "run_times": {"this_property": ["r²SCAN+rVV10 single point with electric field gradients (15 atoms, 196 k-points): 28 s on 4 vCPUs (Intel Xeon).", "r²SCAN+rVV10 single point (15 atoms, 196 k-points): 52 s on 4 vCPUs (Intel Xeon).", "Together these used 5.3 vCPU-minutes."]}}